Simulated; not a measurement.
{"formula": "MgAl2I8", "space_group": "C2/m", "property": "effective masses", "method": {"name": "r²SCAN+rVV10 without spin–orbit coupling or phonons, as the bare bands' conductivity masses, averaged over each edge's carriers at 300 K", "program": "The DFT code and BoltzTraP2 26.3.1", "known_error": "In our tests against HSE06 with spin–orbit coupling, r²SCAN's mean masses were 8% off for the electrons of 12 semiconductors and 13% off for the holes of nine, which were mostly too light."}, "notes": ["A carrier's mass is the harmonic mean over directions.", "The distance to the next band is the least at one k-point, among the states within 0.1 eV of the edge.", "Spin–orbit coupling on its heavy atoms can change the masses markedly.", "Coordinates of k are in the reciprocal axes of the conventional cell.", "The remaining notes are on the crystal's structure and ground state.", "The gap of a halide in r²SCAN+rVV10 is typically 25 to 35% too narrow, by our tests.", "With spin–orbit coupling a gap in r²SCAN+rVV10 is usually too narrow, so it needn't be nearer the real one than the gap without."], "caution": "Some of these results are doubtful; see the notes after them.", "structure": {"cell": {"a": 14.535, "b": 8.722, "c": 6.847, "beta": 91.97}, "sites": [["Mg", "2a", 0, 0, 0], ["Al", "4i", 0.1741, 0, 0.6216], ["I", "4i", 0.1739, 0, 0.2482], ["I", "4i", 0.3391, 0, 0.7378], ["I", "8j", 0.0843, 0.2297, 0.7571]], "relaxed_in": "r²SCAN+rVV10", "starting_structure": "a calculated one from the Alexandria database"}, "values": {"electron_mass_mₑ": 0.66, "electron_masses_by_direction_mₑ": {"at 3° from the normal to the bc plane": 0.43, "along b": 0.56, "at 3° from c": 2.2}, "electron_density_of_states_mass_mₑ": 1.0, "effective_density_of_conduction_states_at_300_K_per_cm3": 2.6e+19, "conduction_bottom_at": "near k = (0.02, 0, 0.42)", "distance_to_the_next_conduction_band_eV": 0.58, "hole_mass_mₑ": 1.9, "hole_masses_by_direction_mₑ": {"along b": 0.82, "at 28° from the normal to the ab plane": 3.7, "at 4° from [10−1]": 8.4}, "hole_density_of_states_mass_mₑ": 3.6, "effective_density_of_valence_states_at_300_K_per_cm3": 1.7e+20, "valence_top_at": "near k = (0.44, 0, 0.08)", "distance_to_the_next_valence_band_eV": 0.03}, "ground_state": {"method": "r²SCAN+rVV10", "program": "dft", "energy_above_hull_meV_per_atom": 7, "magnetic_order": "none"}, "notes_on_the_results": {"notes": ["With spin–orbit coupling the valence top is at Γ, so the holes' masses may differ from these.", "The remaining notes are on the crystal's structure and ground state.", "The crystal's relaxation moved far from the starting structure.", "The crystal lies 7 meV per atom above another structure of this formula, one built by analogy with a form of MgAl₂Cl₈, in space group C2/c."]}, "run_times": {"this_property": ["r²SCAN+rVV10 single point with band energies, 5 runs (11 atoms, 24 k-points): from 4 s (bands at 39 k-points) to 56 s (bands at 320 k-points) on 16 vCPUs, summing to 2.2 min.", "r²SCAN+rVV10 single point with band energies, 2 runs (11 atoms, 24 k-points): 11 s (bands at 2 k-points) and 20 s (bands at 21 k-points) on 4 vCPUs (Intel Xeon).", "BoltzTraP2, band interpolation and Boltzmann transport (11 atoms, 7 bands, 539 irreducible k-points): 17 s on 4 vCPUs (AMD EPYC).", "Together these used 38 vCPU-minutes."]}}